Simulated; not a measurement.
{"formula": "La2MgCu", "space_group": "P4/mmm", "property": "optical response and colour of a metal", "method": {"name": "r²SCAN", "program": "dft", "known_error": "In our tests on 21 metals, its reflectance near 633 nm missed the measured one by 4 percentage points in the median, but by 19 to 28 in copper, TiN and AuAl₂, and in an earlier test by 38 in VN."}, "notes": ["The spectrum is that of independent particles, without local fields or spin–orbit coupling. The free electrons' damping isn't calculated, but taken as 0.1 eV. The transitions between bands are smeared by 0.1 eV, and their lifetimes, which would smooth peaks and dips, are left out.", "A reflectance is a flat surface's at normal incidence, and the colour is that of its mirror reflection in daylight. They and ε are means over polarisations. The film is free-standing and has that mean ε, and the sunlight is AM1.5G. The sphere is far smaller than the wavelength, and a value for a range is a mean over photon energy. The dip is the lowest clear local minimum from 390 to 750 nm, and its place is only rough.", "r²SCAN puts the filled d bands of Cu too high, so any transitions from them begin too low, in a true metal by some tenths of an eV. r²SCAN misplaces the f levels of La, so the transitions from or to them are unreliable.", "The lowest plasmon is taken as the first energy at which ε₁ rises through zero with an ε₂ under 2, or under 5 if that zero is sharp. The strongest peak of energy loss can lie far higher. Over 8 eV ε₁ often grazes zero, so the plasmon can be many eV wide, and another zero could have counted. Its energy hasn't been tested against measurement."], "values": {"unscreened_plasma_energy_of_free_electrons_eV": 3.97, "least_unscreened_plasma_energy_over_polarisations_eV": 3.86, "polarisation_of_plasmon_and_onset": "none, as they are those of the mean ε", "lowest_plasmon_eV": 10.84, "interband_onset_eV": null, "reflectance_percent": {"450 nm": 60, "550 nm": 57, "633 nm": 60, "650 nm": 60}, "permittivity_at_633_nm": {"ε1": -6.9, "ε2": 18}, "dip_in_reflectance": {"wavelength_nm": 520, "reflectance_percent": 54}, "interband_ε2": {"0.5 eV": 48, "0.75 eV": 41, "1 eV": 35, "1.25 eV": 26, "1.5 eV": 22, "2 eV": 17, "3 eV": 7.4, "5 eV": 5.2}, "plasmonic_quality_−ε1/ε2_at_633_nm": 0.37, "colour_CIELAB": {"L*": 81, "a*": 4, "b*": -1, "C*": 4}, "sunlight_absorbed_by_an_opaque_piece_percent": 39, "daylight_through_a_10_nm_film_percent": 28, "width_of_hyperbolic_range_eV": 0.0, "absorption_of_a_small_sphere_in_water_um2_per_um3": {"400 to 700 nm": 22, "700 to 1350 nm": 5.7}, "mean_interband_ε2_from_800_to_2500_nm": 33}, "structure": {"cell": {"a": 3.756, "c": 7.864}, "sites": [["La", "2g", 0, 0, 0.2884], ["Mg", "1c", 0.5, 0.5, 0], ["Cu", "1d", 0.5, 0.5, 0.5]], "relaxed_in": "r²SCAN", "starting_structure": "a calculated one from the Alexandria database"}, "ground_state": {"method": "r²SCAN", "program": "dft", "energy_above_hull_meV_per_atom": 36, "magnetic_order": "none"}, "notes_on_the_results": {"notes": ["The free electrons' plasma energy is 3.97 eV (4.0 across c and 3.9 along c). With the transitions between bands, the lowest plasmon lies at 10.84 eV, where the mean ε₁ rises through zero and ε₂, with the free electrons' part, is 0.38.", "The mean ε₂ of the transitions between bands is already over 1 at 0.3 eV, the lowest energy that is looked at, so no onset is given. A clear window, in which it stays under 1 just above the plasmon, is looked for only where the plasmon lies under 5 eV.", "At 633 nm, depending on the polarisation, it reflects 59% across c and 64% along c, a contrast of 5 points.", "The absorption of a small sphere of it in water has no strong, clear peak between 0.5 and 5 eV, but rises to 97 μm² per μm³ by 5 eV. The sphere's plasmon needs ε₁ near −3.5 and a small ε₂.", "From 0.77 eV to 0.85 eV, ε₁ is negative for one polarisation and positive for another. But to count as hyperbolic it has to be larger in size than ε₂ in both, and no such range is 0.05 eV wide. Within that stretch it comes nearest at 0.80 eV, where ε is −17 + 44i across c and 0.48 + 43i along c."]}, "run_times": {"this_property": ["r²SCAN single point with independent-particle optics (4 atoms, 512 k-points, 82 bands, k·p interpolation between the k-points): 51 s on 4 vCPUs (AMD EPYC)."]}}